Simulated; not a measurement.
{"formula": "V5Ni4Pd", "space_group": "P4/mmm", "property": "electric field gradients and quadrupole couplings", "method": {"name": "r²SCAN", "program": "our DFT code", "known_error": "In our tests on 74 crystals, none a known magnet or with a U, 83 quadrupole couplings lay typically 10% from the measured ones, but small ones can be far off, and in four salts with nearly degenerate d orbitals Fe's Mössbauer splittings were mostly 1.6 to 3 times too large."}, "notes": ["The gradients are for atoms at rest. Vzz is the tensor's principal value of largest size. A coupling is the size of eQVzz/h, for the isotope's tabulated quadrupole moment Q (Stone, IAEA, INDC(NDS)-0833, 2021). A site's number counts its element's sites in the structure's order.", "The gradient at Pd is what is left of large parts that cancel. In our repeats of gradients over 0.3 × 10²¹ V/m² that passed our other checks, our DFT code's and VASP's sizes differed by over a quarter at 3 of 36 sites of Pd and 12 of 55 of Pt.", "The gradients are those of the magnetic state, whose order, uneven filling of the orbitals or slight distortion can give a site a gradient or an asymmetry that the structure's symmetry forbids. Where it makes a site's atoms differ, the largest is given. An NQR line leaves out the hyperfine field of that order, which would split it."], "caution": "Some of these results are doubtful; see the notes after them.", "values": {"sites": {"V1": {"Vzz_1e21_V_per_m2": 2.05, "asymmetry": 0.0, "Vzz_axis": "along c", "isotope": "51V", "quadrupole_coupling_size_MHz": 2.58, "highest_NQR_line_MHz": 0.552}, "V2": {"Vzz_1e21_V_per_m2": 2.11, "asymmetry": 0.0, "Vzz_axis": "along c", "isotope": "51V", "quadrupole_coupling_size_MHz": 2.65, "highest_NQR_line_MHz": 0.568}, "V3": {"Vzz_1e21_V_per_m2": 1.88, "asymmetry": 0.0, "Vzz_axis": "along c", "isotope": "51V", "quadrupole_coupling_size_MHz": 2.36, "highest_NQR_line_MHz": 0.506}, "Ni1": {"Vzz_1e21_V_per_m2": -0.91, "asymmetry": 0.0, "isotope": "61Ni", "quadrupole_coupling_size_MHz": 3.55, "highest_NQR_line_MHz": 1.77}, "Ni2": {"Vzz_1e21_V_per_m2": -1.27, "asymmetry": 0.0, "isotope": "61Ni", "quadrupole_coupling_size_MHz": 4.96, "highest_NQR_line_MHz": 2.48}, "Pd": {"Vzz_1e21_V_per_m2": 2.75, "asymmetry": 0.0, "isotope": "105Pd", "quadrupole_coupling_size_MHz": 43.9, "highest_NQR_line_MHz": 13.2}}}, "structure": {"cell": {"a": 2.559, "c": 18.605}, "sites": [["V", "1a", 0, 0, 0], ["V", "2g", 0, 0, 0.1953], ["V", "2g", 0, 0, 0.3902], ["Ni", "2h", 0.5, 0.5, 0.0978], ["Ni", "2h", 0.5, 0.5, 0.2937], ["Pd", "1d", 0.5, 0.5, 0.5]], "relaxed_in": "r²SCAN", "starting_structure": "a calculated one from the Alexandria database"}, "ground_state": {"method": "r²SCAN", "program": "our DFT code", "energy_above_hull_meV_per_atom": 51, "magnetic_order": "antiferromagnetic"}, "notes_on_the_results": {"notes": ["By Löwdin's projections, V1's d orbitals hold 4.02 electrons, and dxy + dx²−y² − (dxz + dyz)/2 − dz² is +0.29, with z along the axis of Vzz; V2's d orbitals hold 4.01 electrons, and dxy + dx²−y² − (dxz + dyz)/2 − dz² is +0.29, with z along the axis of Vzz; V3's d orbitals hold 3.98 electrons, and dxy + dx²−y² − (dxz + dyz)/2 − dz² is +0.32, with z along the axis of Vzz. These counts move charge from anions to cations, so they compare only between sites with like neighbours, and to about 0.03 electron. A positive imbalance makes Vzz more positive, but uneven p orbitals, which aren't counted, often outweigh it.", "The gradient at Ni1 and Ni2 is less sure than the known error says. In our repeats of gradients over 0.3 × 10²¹ V/m² that passed our other checks, our DFT code's and VASP's sizes differed by over a quarter at 17 of 48 sites of Ni and 12 of 44 of Ir, against 4% of all others.", "At Ni1, Ni2 and Pd, a coarser mesh of k-points may change the gradient by up to a quarter, or by 0.04 × 10²¹ V/m² where it is small.", "The remaining notes are on the crystal's structure and ground state.", "DFT often gives a metal weak moments that the real one lacks, so this one's may not be real."]}, "run_times": {"this_property": ["Our DFT code, r²SCAN single point with electric field gradients, 2 runs (20 atoms, spin-polarised): 2.3 min (392 k-points) and 2.9 min (784 k-points) on 16 vCPUs (AMD EPYC).", "Our DFT code, r²SCAN single point (20 atoms, 392 k-points, spin-polarised): 2.1 min on 16 vCPUs (AMD EPYC).", "Together these used 2.0 vCPU-hours."]}}